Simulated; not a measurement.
{"series": "SiH3Cl* → SiH3* + Cl* on tetragonal WSi₂(112)", "what_changes": "the layer that covers the face", "about": "These values are gathered from the members' own records, and the series may have further members that aren't given here. A pair of members is compared in the methods that have both. The methods disagree on it if two put it in opposite orders, each by more than any stated margin, and it's otherwise too close to tell if one is within that margin. Signs are counted likewise. A percentage is null where the mean size is within the margin. Agreement between methods doesn't show that they're right.", "quantities": [{"quantity": "the top above the free molecule, in eV", "methods_and_checks": ["Plane-wave PAW DFT. rev-vdW-DF2 made the structures and vibrations, from starts that learned potentials proposed, and r²SCAN+rVV10, optB88-vdW and RPBE are single points on those structures. optB88-vdW is close kin to rev-vdW-DF2, so their agreement shows little. RPBE has no dispersion, so it binds large fragments too weakly, to the slab and to each other. A star marks what is adsorbed. Energies are electronic, with no zero-point energy unless they say so. PET-MAD ran with D3 dispersion. A covered cell keeps its whole layer, and no barrier to getting through that is counted. Against 15 barriers of small molecules on Ru, Rh, Ir and NiAl, derived from measurements (three are those of functionals that match molecular beams, one of them RPBE), the mean absolute error was 0.41 eV (46% of the mean size) in rev-vdW-DF2, 0.50 (55%) in r²SCAN+rVV10, 0.35 (39%) in optB88-vdW and 0.16 (18%) in RPBE. On average rev-vdW-DF2 put the 7 from the gas 0.56 eV (77%) too low, the 5 splittings on the surface 0.29 eV (31%) too low and the 3 recombinations 0.28 eV (22%) too high. In rev-vdW-DF2, 29 differences between them of over 0.2 eV (0.87 on average) were 58% off, and 86% had the right sign. So rev-vdW-DF2 missed our pass mark (0.2 eV and 25%, with differences under 50% off and 85% right in sign). RPBE met it. Trends between faces are barely tested. No measured case had a halogen, a precursor or a large ligand, or was on Mo or a silicide. That check is of clean faces. Among spectators only two values were checked, water's binding among O on Ru and CO's barrier to burning among O on Rh (with 0.44 of a layer, against the measured 0.5), and the mean absolute error was 0.18 eV (20% of the mean size) in rev-vdW-DF2, 0.33 (37%) in r²SCAN+rVV10, 0.18 (21%) in optB88-vdW and 0.27 (30%) in RPBE. These are too few for a pass."], "members": [{"member": "none", "rev-vdW-DF2": -0.07, "r²SCAN+rVV10": -0.03, "optB88-vdW": -0.06, "RPBE": 0.6}, {"member": "N(CH3)2*, 5 in the cell, or 4.0 a nm²", "note": "Its own record lists doubts.", "rev-vdW-DF2": 1.09, "r²SCAN+rVV10": 1.06, "optB88-vdW": 1.13, "RPBE": 2.73}, {"member": "CH3*, 6 in the cell, or 4.8 a nm²", "note": "Its own record lists doubts. ", "rev-vdW-DF2": 1.33, "r²SCAN+rVV10": 1.5, "optB88-vdW": 1.22, "RPBE": 2.53}, {"member": "Br*, 8 in the cell, or 6.4 a nm²", "note": "Its own record lists doubts. ", "rev-vdW-DF2": 1.37, "r²SCAN+rVV10": 1.44, "optB88-vdW": 1.36, "RPBE": 2.91}, {"member": "Cl*, 10 in the cell, or 8.0 a nm²", "note": "Its own record lists doubts. ", "r²SCAN+rVV10": 1.83, "optB88-vdW": 1.86, "RPBE": 3.51}, {"member": "CO*, 12 in the cell, or 9.6 a nm²", "note": "Its own record lists doubts. ", "r²SCAN+rVV10": 0.17, "RPBE": 2.31}, {"member": "O*, 16 in the cell, or 12.9 a nm²", "note": "Its own record lists doubts.", "rev-vdW-DF2": 1.15, "r²SCAN+rVV10": 1.12, "optB88-vdW": 1.0, "RPBE": 2.1}, {"member": "Si*, 18 in the cell, or 14.5 a nm²", "note": "Its own record lists doubts.", "rev-vdW-DF2": -0.01, "r²SCAN+rVV10": -0.02, "optB88-vdW": -0.05, "RPBE": 0.59}, {"member": "F*, 21 in the cell, or 16.9 a nm²", "note": "Its own record lists doubts. ", "rev-vdW-DF2": 3.88, "r²SCAN+rVV10": 3.93, "optB88-vdW": 3.68, "RPBE": 5.33}, {"member": "W*, 23 in the cell, or 18.5 a nm²", "note": "On the lowest proposed path DFT found no saddle, and its start relaxed straight to the products. Its own record lists doubts.", "rev-vdW-DF2": -3.3, "r²SCAN+rVV10": -3.72, "optB88-vdW": -3.17, "RPBE": -2.55}]}]}